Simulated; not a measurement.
{"material": "amorphous Si₀.₇Al₀.₃O₁.₈₅ on monolayer MoTe₂", "family": "amorphous insulators on monolayer channels", "design": {"channel": "MoTe2", "host": "Si", "guest": "Al", "share": 0.3, "nitrogen": 0}, "what": "one cell of amorphous Si₀.₇Al₀.₃O₁.₈₅", "formula": "Al12O74Si28", "method": "Quenched from the melt with the learned potential PET-MAD, which also gave the vibrations, and relaxed with its cell in r²SCAN (our DFT code). The gap with vibrations is from one snapshot, so its difference from the gap at rest is noisy. A gap is at Γ. It passes over one filled level for every 20 anions, and up to as many empty ones that are spread over fewer than ten atoms. The optical permittivity is from r²SCAN in VASP.", "check_against_measurements": {"summary": "This method failed its check, against 20 barriers for holes by photoemission on MoS₂ and WS₂ of one or more layers. A change of insulator was 1.31 eV off (root mean square), where 0.5 was allowed and predicting no change gives 1.28. The values were 1.0 eV off, and the worst, one each of TiO₂ and ZnO, 2.5 eV. Three changes of channel on silica were 0.95 eV off, against 0.57. Six conduction edges by internal photoemission were from 0.4 eV too low to 1.4 eV too high. These figures are from before hydrogen was tethered to the anions in the melt. The channel's gap, which the barrier for electrons subtracts, is unchecked, as are the density, the permittivity and the bonds.", "properties": {}}, "caveats": ["By our own rule, a cell is partly crystallised if its cations' strongest Bragg peak is over half a perfect crystal's. Glassy ones have 0.15 to 0.4 of it, and some lie between.", "The hybrid's gaps of these glasses can miss those of real films by about 2 eV either way. Silica's is 9.9 eV against a measured 8.9 (Afanas'ev and Stesmans, 2000)."], "quench_ps": 13.8, "partly_crystallised": false, "density_g_cm3": 2.23, "optical_permittivity_zz": 2.154, "gap_ev": {"r2scan": 5.382, "hse06": 6.483, "dielectric_dependent_pbe0": 9.473, "dielectric_dependent_pbe0_with_vibrations": 8.925}, "cations": {"Al": {"anions_around": 4.0, "median_bond_angstrom": 1.731}, "Si": {"anions_around": 4.0, "median_bond_angstrom": 1.62}}, "largest_force_left_ev_angstrom": 0.031, "structure_from_learned_potential": {"lattice_angstrom": [[11.983, 0.0, 0.0], [0.0, 11.983, 0.0], [0.0, 0.0, 11.983]], "sites_fractional": [["O", 0.996, 0.5746, 0.1493], ["O", 0.8627, 0.7694, 0.1308], ["O", 0.7018, 0.4779, 0.8137], ["Si", 0.4677, 0.8765, 0.1265], ["Al", 0.7215, 0.296, 0.5489], ["O", 0.8462, 0.6217, 0.7218], ["O", 0.6426, 0.3438, 0.4296], ["Si", 0.2154, 0.0058, 0.8844], ["Si", 0.2939, 0.739, 0.2763], ["O", 0.1732, 0.1903, 0.3911], ["Al", 0.933, 0.6642, 0.8453], ["O", 0.299, 0.0487, 0.982], ["O", 0.8789, 0.0007, 0.8316], ["Al", 0.6671, 0.8992, 0.2754], ["Si", 0.5949, 0.1652, 0.7191], ["Al", 0.1737, 0.2604, 0.5275], ["Si", 0.1818, 0.7457, 0.8508], ["O", 0.7773, 0.844, 0.6907], ["Si", 0.2773, 0.6245, 0.6721], ["O", 0.3027, 0.2568, 0.8302], ["O", 0.3793, 0.6427, 0.5872], ["O", 0.8582, 0.0595, 0.604], ["Si", 0.6686, 0.2775, 0.3097], ["Si", 0.139, 0.3299, 0.1458], ["O", 0.8946, 0.3829, 0.067], ["O", 0.7015, 0.9265, 0.9287], ["O", 0.1637, 0.5974, 0.6046], ["Al", 0.6317, 0.3645, 0.8772], ["O", 0.283, 0.5047, 0.4458], ["Si", 0.724, 0.535, 0.7001], ["O", 0.5171, 0.0478, 0.9196], ["O", 0.081, 0.5738, 0.4001], ["O", 0.7799, 0.5692, 0.1279], ["O", 0.6642, 0.3722, 0.0138], ["O", 0.2682, 0.0491, 0.7674], ["Si", 0.5014, 0.0997, 0.2637], ["Si", 0.4233, 0.0947, 0.0057], ["O", 0.3252, 0.4375, 0.9638], ["O", 0.5649, 0.2175, 0.2442], ["O", 0.9228, 0.1932, 0.9476], ["O", 0.7119, 0.7981, 0.3641], ["O", 0.6668, 0.6489, 0.6479], ["O", 0.5803, 0.0076, 0.3165], ["Si", 0.7826, 0.7228, 0.6402], ["O", 0.8608, 0.2791, 0.58], ["O", 0.4256, 0.2286, 0.0062], ["O", 0.0586, 0.7243, 0.8088], ["O", 0.6361, 0.1925, 0.5969], ["O", 0.9804, 0.1746, 0.7426], ["O", 0.0889, 0.0544, 0.8966], ["Si", 0.8742, 0.6441, 0.1807], ["Si", 0.9726, 0.1081, 0.8584], ["O", 0.1998, 0.8218, 0.3269], ["O", 0.8053, 0.9645, 0.2364], ["Si", 0.8347, 0.9028, 0.9292], ["O", 0.7055, 0.4461, 0.5959], ["O", 0.962, 0.1296, 0.3327], ["O", 0.189, 0.0279, 0.2301], ["O", 0.3764, 0.6914, 0.372], ["Al", 0.2538, 0.1527, 0.2652], ["Si", 0.3867, 0.5902, 0.4611], ["O", 0.0405, 0.2354, 0.1315], ["Al", 0.1178, 0.5558, 0.2615], ["O", 0.8874, 0.6682, 0.3117], ["O", 0.8978, 0.9525, 0.038], ["O", 0.4621, 0.0327, 0.13], ["O", 0.2268, 0.6405, 0.215], ["O", 0.593, 0.8515, 0.1599], ["O", 0.2963, 0.5268, 0.7647], ["O", 0.2729, 0.7407, 0.7474], ["O", 0.4384, 0.8487, 0.0005], ["O", 0.2251, 0.6463, 0.9358], ["Si", 0.0619, 0.1096, 0.4133], ["Si", 0.155, 0.5155, 0.4944], ["Si", 0.9921, 0.483, 0.0384], ["Si", 0.5932, 0.9578, 0.8544], ["O", 0.2484, 0.2554, 0.1623], ["O", 0.9545, 0.5506, 0.9321], ["Al", 0.45, 0.7669, 0.8846], ["Si", 0.7857, 0.6926, 0.3986], ["O", 0.7453, 0.1793, 0.3602], ["Al", 0.7897, 0.9847, 0.7023], ["O", 0.8284, 0.1785, 0.1424], ["Al", 0.8351, 0.1128, 0.2708], ["O", 0.0171, 0.8959, 0.2238], ["O", 0.8407, 0.7199, 0.5209], ["O", 0.5317, 0.8516, 0.8027], ["Al", 0.6328, 0.4888, 0.4635], ["Si", 0.3228, 0.5553, 0.8956], ["O", 0.124, 0.4127, 0.2484], ["Si", 0.9206, 0.2422, 0.0735], ["O", 0.0914, 0.9794, 0.4189], ["O", 0.384, 0.1227, 0.3172], ["O", 0.3725, 0.8233, 0.2024], ["O", 0.4906, 0.3723, 0.8462], ["O", 0.4378, 0.6272, 0.8992], ["O", 0.1212, 0.391, 0.5323], ["O", 0.2048, 0.8713, 0.898], ["Si", 0.3264, 0.1687, 0.7293], ["O", 0.8607, 0.7784, 0.898], ["O", 0.6493, 0.0304, 0.7455], ["O", 0.4609, 0.1481, 0.7206], ["Si", 0.9288, 0.1724, 0.6172], ["Si", 0.3871, 0.3254, 0.9131], ["Al", 0.7461, 0.429, 0.1108], ["O", 0.7187, 0.5794, 0.4014], ["O", 0.0454, 0.1641, 0.5409], ["O", 0.1079, 0.4144, 0.0369], ["Si", 0.9002, 0.8946, 0.1614], ["O", 0.4984, 0.5226, 0.4524], ["O", 0.6603, 0.2367, 0.8092], ["O", 0.2733, 0.2101, 0.615], ["O", 0.726, 0.373, 0.24], ["Si", 0.1285, 0.9296, 0.2961]]}, "structure_after_r2scan": {"lattice_angstrom": [[11.99, -0.159, -0.444], [-0.159, 11.666, -0.048], [-0.444, -0.048, 12.233]], "sites_fractional": [["O", 0.992, 0.5838, 0.1555], ["O", 0.8523, 0.7698, 0.1259], ["O", 0.689, 0.4907, 0.8094], ["Si", 0.4608, 0.8657, 0.1212], ["Al", 0.7129, 0.2897, 0.5492], ["O", 0.8435, 0.6199, 0.7184], ["O", 0.6434, 0.3389, 0.4229], ["Si", 0.2126, 0.0061, 0.8777], ["Si", 0.2989, 0.7409, 0.2858], ["O", 0.175, 0.1961, 0.4007], ["Al", 0.9395, 0.6621, 0.8409], ["O", 0.3055, 0.0465, 0.9727], ["O", 0.8813, 0.0084, 0.83], ["Al", 0.6689, 0.8977, 0.2644], ["Si", 0.5897, 0.1607, 0.7104], ["Al", 0.1692, 0.2685, 0.5329], ["Si", 0.1851, 0.7392, 0.8531], ["O", 0.7766, 0.8437, 0.686], ["Si", 0.2888, 0.6281, 0.6815], ["O", 0.3049, 0.2439, 0.8329], ["O", 0.3897, 0.6451, 0.6032], ["O", 0.8539, 0.0563, 0.6045], ["Si", 0.6664, 0.2756, 0.3041], ["Si", 0.1392, 0.3369, 0.1583], ["O", 0.8989, 0.3857, 0.0696], ["O", 0.7137, 0.9226, 0.9255], ["O", 0.1728, 0.6153, 0.6072], ["Al", 0.6301, 0.3683, 0.869], ["O", 0.2793, 0.5099, 0.4588], ["Si", 0.7177, 0.536, 0.6962], ["O", 0.5288, 0.0449, 0.9298], ["O", 0.0789, 0.5852, 0.4054], ["O", 0.7744, 0.5642, 0.1221], ["O", 0.6753, 0.3573, 0.0011], ["O", 0.2613, 0.0385, 0.7609], ["Si", 0.497, 0.0912, 0.2622], ["Si", 0.4317, 0.0894, 0.0057], ["O", 0.3262, 0.4286, 0.9651], ["O", 0.5556, 0.2147, 0.241], ["O", 0.9274, 0.204, 0.9386], ["O", 0.7156, 0.7998, 0.3571], ["O", 0.665, 0.6476, 0.631], ["O", 0.581, 0.9994, 0.3118], ["Si", 0.7834, 0.7223, 0.6313], ["O", 0.8549, 0.2783, 0.5724], ["O", 0.4346, 0.2269, 0.0114], ["O", 0.0674, 0.703, 0.795], ["O", 0.6263, 0.1798, 0.5892], ["O", 0.9828, 0.1847, 0.7369], ["O", 0.0943, 0.0676, 0.8919], ["Si", 0.8674, 0.6448, 0.1801], ["Si", 0.977, 0.1202, 0.8518], ["O", 0.2128, 0.832, 0.33], ["O", 0.8046, 0.9661, 0.2242], ["Si", 0.8474, 0.9076, 0.9264], ["O", 0.6991, 0.4393, 0.5972], ["O", 0.9644, 0.1335, 0.3245], ["O", 0.1773, 0.038, 0.2371], ["O", 0.3799, 0.698, 0.389], ["Al", 0.2551, 0.1597, 0.2791], ["Si", 0.3891, 0.5942, 0.4766], ["O", 0.0476, 0.2332, 0.1251], ["Al", 0.1104, 0.5598, 0.272], ["O", 0.8803, 0.6657, 0.3101], ["O", 0.91, 0.957, 0.0396], ["O", 0.4578, 0.0257, 0.1299], ["O", 0.2241, 0.638, 0.2291], ["O", 0.5897, 0.8443, 0.1493], ["O", 0.2956, 0.5242, 0.7687], ["O", 0.2933, 0.7439, 0.7686], ["O", 0.417, 0.8419, 0.9976], ["O", 0.2316, 0.6409, 0.9382], ["Si", 0.0616, 0.1121, 0.4125], ["Si", 0.1537, 0.527, 0.5014], ["Si", 0.9937, 0.4913, 0.0459], ["Si", 0.5981, 0.9569, 0.8589], ["O", 0.253, 0.2713, 0.1855], ["O", 0.9561, 0.5551, 0.9371], ["Al", 0.4345, 0.7649, 0.8787], ["Si", 0.7845, 0.6907, 0.3946], ["O", 0.7471, 0.1748, 0.3445], ["Al", 0.7846, 0.9877, 0.702], ["O", 0.8319, 0.1792, 0.1283], ["Al", 0.8359, 0.1183, 0.2569], ["O", 0.0152, 0.8858, 0.2296], ["O", 0.8422, 0.7191, 0.5187], ["O", 0.5266, 0.8492, 0.8114], ["Al", 0.6293, 0.4862, 0.4636], ["Si", 0.3275, 0.5494, 0.9005], ["O", 0.109, 0.4124, 0.2608], ["Si", 0.9252, 0.2432, 0.0658], ["O", 0.0918, 0.9793, 0.4202], ["O", 0.3857, 0.1111, 0.3195], ["O", 0.3774, 0.8134, 0.2051], ["O", 0.4866, 0.3713, 0.849], ["O", 0.4437, 0.6223, 0.909], ["O", 0.116, 0.4009, 0.5399], ["O", 0.1879, 0.8706, 0.8951], ["Si", 0.3239, 0.1608, 0.7293], ["O", 0.8836, 0.7854, 0.8913], ["O", 0.6475, 0.0294, 0.7497], ["O", 0.4571, 0.1389, 0.7193], ["Si", 0.9274, 0.1731, 0.6114], ["Si", 0.3907, 0.3193, 0.9166], ["Al", 0.7479, 0.4188, 0.107], ["O", 0.7118, 0.576, 0.3984], ["O", 0.0396, 0.1667, 0.5369], ["O", 0.1123, 0.4287, 0.0543], ["Si", 0.8995, 0.8963, 0.1584], ["O", 0.4947, 0.5186, 0.4664], ["O", 0.659, 0.2478, 0.7902], ["O", 0.2695, 0.2128, 0.6193], ["O", 0.7208, 0.3713, 0.2339], ["Si", 0.1283, 0.9318, 0.3007]]}, "run_times": ["r²SCAN and HSE06 on the channel in our DFT code, 2 runs (3 to 12 atoms): 17 to 235 s each on 16 vCPUs (AMD EPYC, Intel Xeon).", "melt, quench and vibrations of the glass with PET-MAD, 6 runs (114 atoms): 998 to 3,211 s each on 4 vCPUs (AMD EPYC, Intel Xeon).", "r²SCAN relaxation of the glass in our DFT code, 6 runs (114 atoms): 89 to 119 s each on 16 vCPUs (AMD EPYC).", "levels of the glass in our DFT code, once with HSE06 and twice with dielectric-dependent PBE0, 6 runs (114 atoms): 182 to 553 s each on 16 vCPUs (AMD EPYC).", "melt and quench of the film with PET-MAD, 16 runs (166 atoms): 1,006 to 2,527 s each on 4 vCPUs (AMD EPYC, Intel Xeon).", "relaxation of the sheet on the film with PET-MAD and D3, 16 runs (202 atoms): 273 to 831 s each on 4 vCPUs (AMD EPYC, Intel Xeon).", "r²SCAN+rVV10 relaxation of the stack in our DFT code, 16 runs (202 atoms): 99 to 163 s each on 16 vCPUs (AMD EPYC, Intel Xeon)."]}